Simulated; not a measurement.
{"material": "amorphous SiO₂/largely crystalline HfO₂ with an oxide layer of P, at 10.9×10¹⁴ cations/cm²", "family": "thinner and thicker dipole layers between amorphous silica and largely crystalline hafnia", "design": {"dopant": "P", "codopant": null, "share": 50, "cations": 12}, "added_cations_1e14_per_cm2": {"P": 10.88}, "method": "Learned potentials made this structure. NEP89 quenched the two films, and PET-MAD relaxed them, and then, with every mass set to 25 u, melted the middle of the stack at 5000 K, held it at 3200 K for 4.5 ps, cooled it to 1400 K in 9 ps and then to 100 K, and relaxed it. r²SCAN at 500 eV (PAW, Γ point, dipole correction) then relaxed it for up to 12 steps, towards 0.12 eV/Å. Atoms tagged 0 stayed where the potentials put them, and those tagged 2 moved as one body. The undoped stacks' and crystalline oxides' values were calculated beforehand in the DFT code, with the same PAW files. A threshold shift is the vacuum step of a blank, which is the same stack with a layer of HfO₂, less this stack's. In trials with P alone, at eight cations a cell, no chain of bonds joined the silica to the hafnia in 3 of 16 cells. The shift of such a cell is that of two separate faces with the oxide between them, and not of a bonded gate stack. The blank's layer has as many cations as this one. What HSE06 adds to the blank is taken from a blank with eight. No cell was tested for whether bonds still join the silica to the hafnia.", "check_against_measurements": "At this dose the method failed its check. With La, Al and Y, mean shifts from the blank were 0.37 V off, where predicting no shift gives 0.29, though the three came out in the measured order. From the stack with no layer, which wasn't the check's zero, they were 0.20 V off. The measured values were interpolated or scaled from other doses, and the other elements and quantities are unchecked at this one. No measured shift was compared for P.", "limits": "There is no silicon channel, gate metal or fixed charge, and the layer was put at the interface by hand. The potentials have no explicit long-range electrostatics. PET-MAD's energies favour large dipoles more than r²SCAN's do, so it probably exaggerates differences between layers. The slab's free faces can set its gap. The melt's height is fixed by an assumed volume for each oxide, which the added thickness mostly repeats.", "note": "This is one small glass. Its step scatters from glass to glass by 0.6 to 1.2 V, depending on the layer, so only the mean of many is a prediction. A state's shares are as the DFT code divides it among the atoms, and another division would give other shares.", "zero_of_the_shifts": "The blank only adds HfO₂ to HfO₂, which should shift nothing, yet its vacuum step lies 0.41 ± 0.05 V from that of the stack with no layer, for an unknown cause. So the zero of these shifts is unsure by about that much, and those from the blank were mostly more negative than the measured ones.", "threshold_shift_of_all_cells_V": {"mean": -1.039, "standard_error": 0.156, "cells": 119, "mean_from_the_stack_with_no_layer": -0.634}, "r2SCAN": {"vacuum_step_hafnia_less_silica_eV": 0.633, "slab_gap_eV": 3.293, "highest_filled_state_shares": {"O": 0.96, "Si": 0.0, "Hf": 0.04, "P": 0.0}, "lowest_empty_state_shares": {"O": 0.66, "Si": 0.33, "Hf": 0.0, "P": 0.01}, "threshold_shift_V": -2.762, "largest_force_left_eV_per_angstrom": 0.054, "dopants": {"P": {"effective_coordination_number": 3.89, "oxygen_bond_angstrom": 1.536, "share_of_its_oxygens_on_Si": 0.18, "share_of_its_oxygens_on_Hf": 0.7}}, "Si_O_Si_bridges": 44, "oxygens_on_one_Si": 9, "O_O_bonds": 0}, "structure_from_the_learned_potentials": {"cell_angstrom": [10.5, 10.5, 32.0], "elements": "O Si O O O O O O O O O O O Si Si Si O O Si Si O O O O Si Si O Si Si O Si O Si O O O O Si O Si Si O O O Si O O O O O Si O O O O O O O Si O Si O Si O O Si Si Si Si O O O O Hf O O O Hf O O O Hf O O Hf O O Hf Hf O O Hf O O O O Hf O O O O Hf Hf O Hf O Hf Hf O Hf O O O Hf O O Hf O O Hf O O O Hf Hf O Hf O O O O Hf Hf O O Hf O O O O O Hf O O O O O O O O O O O O P O O O O O O O O P O P P P O O P O O P O O P P O P P O P O O O", "tags": "100110001110111100110010000011100110110001111101011010011110000111001100121121222111221122211111122121222221211212221121221121112212211221112221111111111111111111111111111111111111111111", "positions_angstrom": [[5.563, 0.473, 20.504], [8.002, 7.991, 5.936], [7.133, 3.147, 7.307], [8.002, 6.44, 9.286], [0.506, 5.422, 9.935], [8.863, 3.274, 5.399], [6.727, 7.056, 5.549], [1.797, 2.548, 8.386], [9.755, 7.228, 12.382], [6.298, 3.608, 14.794], [1.512, 8.122, 9.781], [3.029, 1.208, 6.472], [0.189, 9.543, 11.704], [6.852, 10.376, 11.458], [10.211, 4.223, 10.804], [5.709, 5.134, 11.988], [7.755, 9.486, 5.274], [6.931, 1.698, 5.05], [6.078, 5.255, 14.843], [3.962, 9.462, 12.05], [6.109, 5.636, 7.682], [7.339, 0.576, 7.41], [8.59, 3.918, 10.921], [2.779, 5.827, 8.288], [5.842, 5.8, 6.095], [6.678, 1.872, 8.177], [9.803, 2.257, 7.855], [6.895, 0.259, 5.852], [5.153, 9.199, 9.277], [1.804, 6.36, 13.086], [0.162, 6.072, 13.075], [10.271, 7.116, 8.067], [10.006, 3.238, 6.536], [4.85, 1.581, 14.527], [4.59, 5.582, 15.261], [5.298, 10.439, 5.854], [6.149, 3.591, 11.821], [7.384, 2.815, 11.094], [10.113, 4.796, 6.982], [2.876, 5.554, 6.688], [8.895, 7.682, 8.725], [6.966, 2.355, 9.637], [0.238, 2.757, 10.37], [6.413, 10.14, 9.867], [9.364, 8.641, 11.601], [6.868, 1.559, 16.05], [8.03, 8.326, 7.52], [4.739, 2.942, 16.618], [1.516, 6.285, 6.103], [5.46, 10.199, 12.242], [1.315, 9.651, 10.513], [4.183, 9.732, 8.019], [7.553, 1.34, 11.788], [0.881, 2.665, 5.887], [4.234, 6.1, 5.964], [9.22, 8.575, 9.982], [4.111, 5.306, 12.507], [4.323, 8.777, 10.555], [1.766, 6.476, 9.522], [3.01, 3.944, 6.494], [10.464, 6.344, 6.643], [6.355, 4.455, 5.28], [4.367, 0.51, 7.057], [0.036, 4.652, 12.344], [0.771, 0.316, 9.44], [6.39, 6.382, 9.084], [2.219, 2.569, 6.806], [7.271, 3.165, 5.694], [0.472, 1.883, 9.018], [5.774, 7.82, 8.757], [9.401, 7.14, 5.637], [5.075, 1.674, 7.96], [7.521, 5.211, 22.241], [9.108, 10.104, 26.522], [6.113, 9.58, 22.592], [7.415, 1.644, 23.196], [5.607, 8.64, 25.129], [4.535, 8.983, 21.064], [2.107, 0.863, 24.942], [2.108, 3.388, 25.13], [7.358, 0.897, 26.898], [3.056, 9.359, 17.642], [2.825, 9.714, 19.925], [7.159, 5.833, 15.95], [7.356, 7.522, 25.418], [3.856, 6.148, 26.89], [3.35, 4.448, 21.256], [7.32, 5.877, 20.404], [2.108, 10.105, 26.523], [3.859, 8.956, 26.95], [9.106, 0.858, 24.939], [3.246, 2.712, 17.995], [0.447, 10.085, 22.65], [8.36, 4.168, 19.887], [9.943, 7.321, 16.613], [6.949, 8.153, 16.744], [3.596, 6.299, 16.897], [3.858, 0.898, 26.893], [2.108, 8.638, 25.131], [1.646, 6.092, 16.113], [5.608, 6.114, 24.937], [2.782, 6.13, 20.094], [3.857, 2.273, 25.423], [9.107, 3.383, 25.134], [5.608, 4.857, 26.519], [7.354, 3.708, 26.949], [3.856, 7.524, 25.42], [9.258, 5.844, 22.804], [7.356, 8.956, 26.945], [0.004, 8.367, 21.437], [0.379, 2.068, 23.328], [0.359, 3.705, 26.949], [7.61, 7.653, 23.272], [5.608, 10.106, 26.522], [9.109, 8.635, 25.131], [0.355, 6.146, 26.899], [9.323, 0.966, 22.741], [5.496, 3.011, 21.769], [9.111, 6.107, 24.938], [2.086, 0.86, 22.89], [2.102, 6.112, 24.94], [3.858, 3.707, 26.948], [9.394, 2.115, 20.975], [7.47, 10.066, 16.526], [0.357, 7.518, 25.424], [1.17, 7.01, 20.633], [5.472, 1.186, 22.709], [3.886, 7.219, 21.297], [0.358, 8.954, 26.95], [7.357, 6.149, 26.89], [10.2, 4.398, 21.626], [2.107, 4.856, 26.522], [7.356, 2.27, 25.424], [0.095, 7.389, 23.203], [4.427, 0.781, 18.18], [0.358, 2.27, 25.423], [5.607, 3.39, 25.128], [0.174, 3.623, 19.254], [6.9, 0.237, 18.361], [4.29, 2.819, 19.661], [5.61, 0.864, 24.941], [9.108, 4.855, 26.522], [0.355, 0.895, 26.894], [9.038, 6.967, 21.088], [6.478, 5.715, 13.308], [1.024, 9.214, 16.99], [8.516, 9.538, 21.856], [9.325, 9.566, 15.552], [5.683, 9.882, 15.305], [10.187, 5.849, 14.638], [1.857, 1.361, 20.92], [3.621, 10.006, 13.685], [3.101, 4.765, 18.332], [2.928, 7.418, 18.528], [3.119, 6.472, 12.256], [5.056, 9.128, 18.969], [1.382, 3.146, 17.132], [10.097, 4.914, 17.029], [5.51, 4.971, 20.2], [7.952, 9.29, 12.05], [3.701, 10.169, 22.448], [2.584, 10.15, 11.388], [3.756, 2.031, 23.355], [9.601, 3.55, 20.495], [5.465, 6.366, 17.728], [5.534, 0.123, 19.002], [1.673, 0.279, 19.856], [4.66, 3.812, 20.787], [1.903, 0.948, 18.484], [7.809, 6.419, 18.382], [7.279, 8.656, 22.184], [3.351, 0.246, 16.011], [0.397, 9.967, 20.004], [6.857, 6.718, 17.249], [3.698, 8.167, 16.278], [3.72, 7.803, 12.637], [10.477, 3.392, 17.645], [5.72, 2.402, 15.57], [6.616, 7.935, 20.967], [10.051, 8.972, 16.789], [4.369, 0.047, 14.902], [5.833, 5.828, 10.529], [0.166, 6.041, 16.121], [2.803, 6.23, 10.783], [9.374, 2.497, 17.33], [9.081, 9.352, 17.881]]}, "structure_after_r2SCAN": {"cell_angstrom": [10.5, 10.5, 32.0], "elements": "O Si O O O O O O O O O O O Si Si Si O O Si Si O O O O Si Si O Si Si O Si O Si O O O O Si O Si Si O O O Si O O O O O Si O O O O O O O Si O Si O Si O O Si Si Si Si O O O O Hf O O O Hf O O O Hf O O Hf O O Hf Hf O O Hf O O O O Hf O O O O Hf Hf O Hf O Hf Hf O Hf O O O Hf O O Hf O O Hf O O O Hf Hf O Hf O O O O Hf Hf O O Hf O O O O O Hf O O O O O O O O O O O O P O O O O O O O O P O P P P O O P O O P O O P P O P P O P O O O", "tags": "100110001110111100110010000011100110110001111101011010011110000111001100121121222111221122211111122121222221211212221121221121112212211221112221111111111111111111111111111111111111111111", "positions_angstrom": [[5.306, 0.705, 20.276], [8.002, 7.991, 5.936], [7.133, 3.147, 7.307], [7.992, 6.458, 9.3], [0.482, 5.414, 9.885], [8.863, 3.274, 5.399], [6.727, 7.056, 5.549], [1.797, 2.548, 8.386], [9.743, 7.251, 12.271], [6.087, 3.833, 14.605], [1.488, 8.135, 9.687], [3.029, 1.208, 6.472], [0.224, 9.553, 11.65], [6.827, 10.404, 11.452], [10.189, 4.227, 10.775], [5.643, 5.201, 11.917], [7.755, 9.486, 5.274], [6.931, 1.698, 5.05], [5.923, 5.484, 14.707], [3.931, 9.482, 11.988], [6.109, 5.636, 7.682], [7.339, 0.576, 7.41], [8.569, 3.928, 10.892], [2.779, 5.827, 8.288], [5.842, 5.8, 6.095], [6.678, 1.872, 8.177], [9.803, 2.257, 7.855], [6.895, 0.259, 5.852], [5.158, 9.201, 9.27], [1.749, 6.371, 13.077], [0.105, 6.098, 13.02], [10.271, 7.116, 8.067], [10.006, 3.238, 6.536], [4.661, 1.793, 14.312], [4.436, 5.854, 15.083], [5.298, 10.439, 5.854], [6.106, 3.664, 11.758], [7.344, 2.854, 11.087], [10.113, 4.796, 6.982], [2.876, 5.554, 6.688], [8.895, 7.682, 8.725], [6.967, 2.366, 9.626], [0.224, 2.758, 10.358], [6.386, 10.18, 9.854], [9.374, 8.688, 11.555], [6.666, 1.799, 15.854], [8.03, 8.326, 7.52], [4.515, 3.171, 16.399], [1.516, 6.285, 6.103], [5.447, 10.163, 12.226], [1.309, 9.655, 10.421], [4.183, 9.732, 8.019], [7.482, 1.384, 11.796], [0.881, 2.665, 5.887], [4.234, 6.1, 5.964], [9.216, 8.629, 9.936], [4.045, 5.333, 12.446], [4.362, 8.71, 10.544], [1.734, 6.484, 9.493], [3.01, 3.944, 6.494], [10.464, 6.344, 6.643], [6.355, 4.455, 5.28], [4.367, 0.51, 7.057], [0.013, 4.673, 12.299], [0.73, 0.315, 9.371], [6.381, 6.419, 9.06], [2.219, 2.569, 6.806], [7.271, 3.165, 5.694], [0.464, 1.889, 9.011], [5.804, 7.86, 8.691], [9.401, 7.14, 5.637], [5.075, 1.674, 7.96], [7.224, 5.399, 21.993], [8.764, 10.315, 26.288], [5.796, 9.785, 22.365], [7.084, 1.85, 22.96], [5.263, 8.852, 24.894], [4.241, 9.213, 20.844], [1.764, 1.075, 24.708], [1.764, 3.6, 24.896], [7.014, 1.109, 26.663], [2.835, 9.597, 17.444], [2.578, 9.961, 19.687], [7.004, 6.039, 15.805], [7.013, 7.733, 25.184], [3.512, 6.359, 26.655], [3.043, 4.684, 21.038], [7.029, 6.085, 20.185], [1.764, 10.317, 26.289], [3.515, 9.167, 26.715], [8.762, 1.069, 24.705], [3.006, 2.939, 17.779], [0.129, 10.3, 22.39], [8.078, 4.381, 19.635], [9.715, 7.566, 16.359], [6.784, 8.384, 16.509], [3.418, 6.549, 16.73], [3.514, 1.109, 26.659], [1.764, 8.85, 24.897], [1.447, 6.37, 15.99], [5.264, 6.326, 24.702], [2.492, 6.375, 19.898], [3.514, 2.484, 25.188], [8.764, 3.595, 24.899], [5.264, 5.068, 26.284], [7.011, 3.919, 26.714], [3.512, 7.736, 25.186], [8.944, 6.056, 22.594], [7.013, 9.167, 26.711], [-0.318, 8.583, 21.205], [0.036, 2.274, 23.086], [0.015, 3.916, 26.714], [7.284, 7.852, 23.028], [5.265, 10.318, 26.288], [8.765, 8.846, 24.896], [0.011, 6.357, 26.664], [8.986, 1.17, 22.523], [5.182, 3.25, 21.565], [8.767, 6.319, 24.703], [1.759, 1.092, 22.662], [1.758, 6.324, 24.705], [3.514, 3.918, 26.714], [9.07, 2.312, 20.739], [7.277, 10.314, 16.337], [0.013, 7.73, 25.189], [0.863, 7.253, 20.359], [5.143, 1.409, 22.5], [3.566, 7.467, 21.117], [0.014, 9.166, 26.716], [7.013, 6.36, 26.655], [9.884, 4.6, 21.408], [1.763, 5.068, 26.287], [7.012, 2.482, 25.189], [-0.217, 7.598, 22.954], [4.221, 1.017, 17.938], [0.014, 2.481, 25.188], [5.264, 3.601, 24.894], [-0.094, 3.783, 19.066], [6.68, 0.438, 18.164], [3.98, 3.033, 19.464], [5.266, 1.075, 24.707], [8.764, 5.067, 26.288], [0.012, 1.107, 26.66], [8.733, 7.162, 20.86], [6.396, 5.899, 13.174], [0.817, 9.435, 16.727], [8.194, 9.738, 21.616], [9.122, 9.809, 15.307], [5.464, 10.118, 15.181], [10.03, 5.924, 14.533], [1.553, 1.585, 20.675], [3.482, 10.17, 13.51], [2.886, 4.995, 18.094], [2.732, 7.662, 18.339], [3.055, 6.51, 12.251], [4.809, 9.356, 18.733], [1.136, 3.386, 16.936], [9.905, 5.194, 16.963], [5.206, 5.188, 19.972], [7.969, 9.347, 12.0], [3.389, 10.404, 22.204], [2.622, 10.175, 11.191], [3.417, 2.254, 23.111], [9.294, 3.746, 20.281], [5.292, 6.64, 17.553], [5.299, 0.341, 18.786], [1.402, 0.502, 19.616], [4.354, 4.044, 20.581], [1.659, 1.166, 18.24], [7.646, 6.693, 18.195], [6.958, 8.862, 21.948], [3.107, 0.509, 15.786], [0.146, 10.164, 19.734], [6.69, 6.972, 17.071], [3.486, 8.416, 16.078], [3.624, 7.856, 12.629], [10.234, 3.62, 17.463], [5.506, 2.627, 15.376], [6.304, 8.149, 20.724], [9.846, 9.218, 16.544], [4.166, 0.275, 14.737], [5.749, 5.871, 10.453], [-0.029, 6.265, 16.005], [2.73, 6.288, 10.777], [9.131, 2.764, 17.062], [8.896, 9.608, 17.65]]}, "run_times": ["melt and quench of 2 cells with the learned potential PET-MAD, 64 runs (186 atoms): 3,452 to 8,199 s each on 4 vCPUs (AMD EPYC, Intel Xeon).", "r²SCAN relaxation, 126 runs (186 atoms): 158 to 898 s each on 16 vCPUs (AMD EPYC, Intel Xeon).", "HSE06 single point, 4 runs (186 atoms): 742 to 1,096 s each on 16 vCPUs (AMD EPYC)."]}